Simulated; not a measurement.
{"material": "amorphous SiO₂/largely crystalline HfO₂ with an oxide layer of 75% Gd and 25% In", "family": "dipole layers between amorphous silica and largely crystalline hafnia", "design": {"dopant": "Gd", "codopant": "In", "share": 25}, "added_cations_1e14_per_cm2": {"Gd": 5.44, "In": 1.81}, "method": "Learned potentials made this structure. NEP89 quenched the two films, and PET-MAD relaxed them, and then, with every mass set to 25 u, melted the middle of the stack at 5000 K, held it at 3200 K for 4.5 ps, cooled it to 1400 K in 9 ps and then to 100 K, and relaxed it. r²SCAN in VASP at 420 eV (PAW, Γ point, dipole correction) then relaxed it for up to 12 steps, towards 0.12 eV/Å. Atoms tagged 0 stayed where the potentials put them, and those tagged 2 moved as one body. A threshold shift is the vacuum step of a blank, which is the same stack with a layer of HfO₂, less this stack's. The learned potential is poor for open 4f shells, so it melted Y in place of Gd, and only the DFT relaxation tells the two apart. There Gd is trivalent, with its 4f electrons held in the core, so their levels are left out of the gap. Our DFT code has no PAW file of Eu, Gd or Yb with 4f in the core, so VASP calculated these cells. The undoped ones are our DFT code's.", "check_against_measurements": "This method missed its check: for six elements, differences between mean shifts were 0.32 V off, where 0.25 was allowed and predicting no change gives 0.44. That supports a large change's direction, and not its size. The other quantities are unchecked. Measured with Gd alone, in other stacks: about −0.35 V from a cap of unknown dose, though +0.11 V without the gate's silicon overlayer (Caraveo-Frescas et al., Applied Physics Letters, 2012). No measured shift was compared for In.", "limits": "There is no silicon channel, gate metal or fixed charge, and the layer was put at the interface by hand. The potentials have no explicit long-range electrostatics. PET-MAD's energies favour large dipoles more than r²SCAN's do, so it probably exaggerates differences between layers. The slab's free faces can set its gap. The melt's height is fixed by an assumed volume for each oxide, which the added thickness mostly repeats.", "note": "This is one small glass. Its step scatters from glass to glass by 0.6 to 1.2 V, depending on the layer, so only the mean of many is a prediction. A state's shares are of its weight inside VASP's PAW spheres, and another division would give other shares.", "zero_of_the_shifts": "The blank only adds HfO₂ to HfO₂, which should shift nothing, yet its vacuum step lies 0.26 ± 0.05 V from that of the stack with no layer, for an unknown cause. So the zero of these shifts is unsure by about that much, and those from the blank were mostly more negative than the measured ones.", "threshold_shift_of_all_cells_V": {"mean": -0.324, "standard_error": 0.075, "cells": 127, "mean_from_the_stack_with_no_layer": -0.064}, "r2SCAN": {"vacuum_step_hafnia_less_silica_eV": -0.498, "slab_gap_eV": 3.562, "highest_filled_state_shares": {"O": 0.93, "Si": 0.0, "Hf": 0.06, "Gd": 0.02, "In": 0.0}, "lowest_empty_state_shares": {"O": 0.41, "Si": 0.02, "Hf": 0.08, "Gd": 0.09, "In": 0.39}, "threshold_shift_V": -0.5, "largest_force_left_eV_per_angstrom": 0.262, "dopants": {"Gd": {"effective_coordination_number": 6.05, "oxygen_bond_angstrom": 2.322, "share_of_its_oxygens_on_Si": 0.21, "share_of_its_oxygens_on_Hf": 0.75}, "In": {"effective_coordination_number": 4.21, "oxygen_bond_angstrom": 2.119, "share_of_its_oxygens_on_Si": 0.0, "share_of_its_oxygens_on_Hf": 0.78}}, "Si_O_Si_bridges": 46, "oxygens_on_one_Si": 4, "O_O_bonds": 0}, "structure_from_the_learned_potentials": {"cell_angstrom": [10.5, 10.5, 29.0], "elements": "O O Si Si Si Si O Si O O O Si O O O O O O O O Si Si Si Si O O O O O O O Si O O O O O O Si O Si O O O Si Si Si Si O O Si Si Si O O O Si O O O O O O Si Si Si O O O O O O Hf O O O Hf O Hf O O Hf Hf O Hf O O O O Hf O Hf Hf O O O O O O O O O O O O O O O O Hf O O Hf Hf O Hf O O O O Hf Hf Hf O Hf Hf Hf Hf O O O O O O Hf O O O O Hf Hf O O Hf O Gd In O Gd Gd O O Gd Gd O O O O O O Gd In O O", "tags": "01000011111001110101001001000010001001101101101111101111101100010011000011211122222122212221112211222121211111121222211212121221121122211211212111111111111111111111", "positions_angstrom": [[1.488, 1.186, 6.956], [3.841, 1.576, 9.845], [5.208, 3.607, 6.3], [2.001, 6.512, 8.521], [0.108, 1.765, 7.651], [2.524, 10.424, 6.73], [3.939, 3.568, 11.753], [8.37, 0.74, 12.058], [6.413, 3.706, 13.085], [4.378, 0.788, 12.243], [7.48, 1.956, 11.465], [10.142, 4.735, 7.951], [2.964, 9.984, 8.249], [9.903, 8.451, 10.071], [4.631, 9.579, 10.246], [7.95, 0.349, 13.577], [0.076, 7.246, 5.157], [7.594, 7.092, 13.187], [6.92, 10.474, 6.169], [5.57, 6.102, 12.042], [5.449, 0.636, 6.503], [6.545, 5.991, 6.442], [4.227, 5.212, 11.482], [3.738, 6.014, 6.165], [5.057, 3.62, 7.917], [6.459, 3.956, 10.204], [7.717, 6.801, 5.686], [5.443, 2.107, 5.823], [2.614, 6.814, 5.333], [1.752, 9.341, 5.799], [1.864, 7.261, 9.947], [5.653, 4.68, 8.98], [9.348, 0.839, 7.142], [1.266, 7.563, 7.525], [7.334, 7.673, 10.476], [9.539, 5.99, 7.13], [3.376, 6.123, 7.75], [3.378, 8.842, 12.475], [9.673, 4.632, 10.763], [9.103, 8.836, 6.272], [4.588, 9.691, 11.862], [0.306, 1.642, 9.289], [10.342, 3.314, 7.17], [9.949, 1.139, 11.825], [7.117, 3.509, 11.653], [9.23, 7.217, 6.086], [3.558, 1.988, 11.391], [6.626, 7.4, 11.932], [4.409, 5.335, 9.876], [9.177, 4.456, 9.223], [0.498, 1.961, 10.9], [4.172, 0.146, 9.128], [2.545, 7.502, 12.869], [8.456, 4.425, 11.78], [10.228, 6.091, 11.029], [1.038, 7.86, 12.305], [0.483, 7.475, 10.82], [7.96, 9.428, 8.366], [1.97, 1.688, 11.551], [8.072, 10.052, 10.995], [6.523, 4.466, 5.874], [3.907, 4.44, 5.737], [3.986, 0.092, 5.983], [8.318, 8.905, 9.906], [1.427, 7.761, 5.908], [8.323, 10.082, 6.94], [2.582, 7.398, 14.476], [3.046, 6.094, 12.162], [5.176, 6.732, 5.975], [1.083, 5.178, 8.561], [6.45, 5.825, 8.093], [5.37, 0.556, 8.122], [7.411, 1.716, 19.721], [6.222, 3.751, 16.332], [7.565, 4.292, 22.021], [5.739, 5.609, 20.179], [0.161, 2.384, 16.636], [7.496, 5.943, 18.103], [7.566, 8.073, 23.4], [0.57, 6.826, 21.818], [4.065, 4.298, 22.03], [5.816, 5.408, 22.304], [4.063, 8.076, 23.406], [4.141, 3.33, 17.986], [5.816, 0.164, 22.313], [0.565, 4.297, 22.03], [9.315, 1.527, 23.793], [0.791, 0.764, 17.958], [2.314, 1.532, 23.8], [4.065, 2.828, 23.424], [5.815, 1.529, 23.79], [9.171, 4.82, 18.154], [7.708, 7.298, 19.714], [0.238, 6.094, 18.026], [2.315, 9.224, 23.837], [2.315, 3.976, 23.843], [6.024, 10.09, 15.854], [2.299, 0.374, 20.118], [9.312, 3.972, 23.842], [0.568, 9.551, 22.02], [4.058, 1.579, 21.837], [5.826, 8.145, 19.839], [2.314, 6.782, 23.784], [9.253, 1.017, 16.165], [7.564, 1.574, 21.835], [9.299, 0.904, 20.053], [2.286, 6.031, 16.637], [5.697, 2.948, 19.92], [2.356, 2.907, 19.865], [5.977, 4.43, 18.523], [5.768, 0.428, 20.15], [4.053, 6.827, 21.82], [2.34, 9.665, 18.348], [0.567, 8.074, 23.405], [5.817, 9.22, 23.832], [2.315, 0.17, 22.318], [7.565, 9.547, 22.014], [2.35, 5.745, 20.099], [2.284, 9.512, 16.182], [4.064, 9.551, 22.02], [0.508, 7.229, 19.741], [0.565, 2.827, 23.425], [4.044, 1.834, 19.65], [9.316, 6.777, 23.772], [0.706, 1.706, 19.774], [9.315, 5.408, 22.304], [2.315, 5.414, 22.309], [4.148, 7.048, 19.656], [7.865, 3.468, 18.866], [5.818, 3.974, 23.843], [9.423, 3.905, 16.309], [2.39, 8.231, 19.788], [5.813, 6.78, 23.771], [0.567, 1.579, 21.838], [7.565, 2.825, 23.421], [4.684, 1.789, 15.114], [9.406, 8.256, 20.161], [9.314, 9.217, 23.83], [7.1, 1.044, 17.864], [4.052, 3.416, 15.964], [9.317, 0.164, 22.313], [5.874, 7.291, 15.394], [7.564, 6.821, 21.816], [4.025, 6.876, 16.147], [4.523, 5.868, 17.94], [7.082, 1.657, 15.755], [9.391, 9.816, 17.429], [4.353, 5.127, 15.002], [6.482, 5.339, 14.49], [2.143, 4.58, 18.321], [3.926, 0.545, 17.993], [4.009, 8.351, 17.782], [5.882, 9.678, 18.231], [0.834, 7.588, 16.053], [0.319, 3.554, 11.087], [0.166, 3.268, 18.498], [9.329, 5.659, 20.132], [9.346, 8.485, 15.687], [5.903, 8.852, 12.407], [0.577, 8.638, 18.023], [7.447, 8.814, 14.63], [3.975, 0.019, 15.786], [2.023, 3.009, 16.184], [7.822, 8.76, 18.207]]}, "structure_after_r2SCAN": {"cell_angstrom": [10.5, 10.5, 29.0], "elements": "O O Si Si Si Si O Si O O O Si O O O O O O O O Si Si Si Si O O O O O O O Si O O O O O O Si O Si O O O Si Si Si Si O O Si Si Si O O O Si O O O O O O Si Si Si O O O O O O Hf O O O Hf O Hf O O Hf Hf O Hf O O O O Hf O Hf Hf O O O O O O O O O O O O O O O O Hf O O Hf Hf O Hf O O O O Hf Hf Hf O Hf Hf Hf Hf O O O O O O Hf O O O O Hf Hf O O Hf O Gd In O Gd Gd O O Gd Gd O O O O O O Gd In O O", "tags": "01000011111001110101001001000010001001101101101111101111101100010011000011211122222122212221112211222121211111121222211212121221121122211211212111111111111111111111", "positions_angstrom": [[1.488, 1.186, 6.956], [3.8, 1.559, 9.845], [5.208, 3.607, 6.3], [2.001, 6.512, 8.521], [0.108, 1.765, 7.651], [2.524, 10.424, 6.73], [3.924, 3.573, 11.734], [8.368, 0.718, 11.903], [6.507, 3.426, 13.048], [4.411, 0.758, 12.182], [7.705, 1.996, 11.16], [10.142, 4.735, 7.951], [2.964, 9.984, 8.249], [9.846, 8.364, 10.001], [4.827, 9.6, 10.137], [7.717, 0.453, 13.332], [0.076, 7.246, 5.157], [7.663, 7.149, 13.056], [6.92, 10.474, 6.169], [5.643, 6.005, 11.987], [5.449, 0.636, 6.503], [6.545, 5.991, 6.442], [4.237, 5.211, 11.476], [3.738, 6.014, 6.165], [5.057, 3.62, 7.917], [6.427, 3.918, 10.179], [7.717, 6.801, 5.686], [5.443, 2.107, 5.823], [2.614, 6.814, 5.333], [1.752, 9.341, 5.799], [1.842, 7.28, 9.929], [5.653, 4.68, 8.98], [9.348, 0.839, 7.142], [1.266, 7.563, 7.525], [7.276, 7.615, 10.368], [9.539, 5.99, 7.13], [3.376, 6.123, 7.75], [3.255, 8.925, 11.997], [9.636, 4.607, 10.772], [9.103, 8.836, 6.272], [4.628, 9.682, 11.729], [0.324, 1.633, 9.282], [10.342, 3.314, 7.17], [9.991, 0.973, 11.781], [7.15, 3.443, 11.573], [9.23, 7.217, 6.086], [3.557, 1.987, 11.396], [6.634, 7.348, 11.851], [4.411, 5.338, 9.864], [9.174, 4.454, 9.219], [0.491, 1.898, 10.903], [4.172, 0.146, 9.128], [2.546, 7.622, 12.614], [8.367, 4.513, 11.745], [10.287, 6.024, 11.03], [0.969, 7.884, 12.253], [0.438, 7.446, 10.773], [7.96, 9.428, 8.366], [1.968, 1.696, 11.571], [8.03, 9.975, 10.939], [6.523, 4.466, 5.874], [3.907, 4.44, 5.737], [3.986, 0.092, 5.983], [8.274, 8.838, 9.857], [1.427, 7.761, 5.908], [8.323, 10.082, 6.94], [2.73, 7.799, 14.194], [3.053, 6.17, 12.044], [5.176, 6.732, 5.975], [1.083, 5.178, 8.561], [6.45, 5.825, 8.093], [5.37, 0.556, 8.122], [7.101, 1.967, 19.076], [5.914, 3.921, 15.946], [7.259, 4.606, 21.369], [5.54, 5.925, 19.571], [-0.225, 2.656, 15.999], [7.209, 6.157, 17.444], [7.26, 8.386, 22.748], [0.264, 7.14, 21.166], [3.76, 4.611, 21.378], [5.51, 5.722, 21.652], [3.758, 8.389, 22.753], [3.781, 3.558, 17.396], [5.51, 0.478, 21.66], [0.26, 4.61, 21.378], [9.009, 1.84, 23.14], [0.441, 1.022, 17.369], [2.009, 1.845, 23.148], [3.759, 3.141, 22.772], [5.51, 1.842, 23.138], [8.892, 5.083, 17.567], [7.34, 7.537, 19.024], [0.046, 6.337, 17.374], [2.01, 9.538, 23.184], [2.009, 4.29, 23.191], [5.523, 10.312, 15.196], [1.968, 0.659, 19.499], [9.006, 4.286, 23.19], [0.262, 9.864, 21.368], [3.752, 1.892, 21.185], [5.513, 8.423, 19.148], [2.008, 7.095, 23.131], [8.92, 1.291, 15.613], [7.258, 1.888, 21.183], [8.984, 1.136, 19.423], [2.246, 5.816, 15.808], [5.39, 3.197, 19.299], [2.025, 3.154, 19.277], [5.683, 4.64, 17.945], [5.447, 0.709, 19.517], [3.748, 7.14, 21.167], [2.021, 9.959, 17.753], [0.261, 8.388, 22.752], [5.512, 9.534, 23.18], [2.01, 0.484, 21.665], [7.26, 9.86, 21.361], [2.034, 6.057, 19.506], [1.801, 9.911, 15.626], [3.758, 9.865, 21.368], [0.197, 7.517, 19.112], [0.259, 3.141, 22.772], [3.724, 2.108, 19.022], [9.011, 7.09, 23.12], [0.381, 1.98, 19.145], [9.01, 5.721, 21.652], [2.009, 5.728, 21.656], [3.82, 7.337, 19.07], [7.611, 3.749, 18.339], [5.513, 4.287, 23.19], [9.042, 4.237, 15.68], [2.102, 8.527, 19.21], [5.508, 7.093, 23.118], [0.261, 1.892, 21.185], [7.259, 3.139, 22.768], [4.229, 2.153, 14.551], [9.029, 8.53, 19.381], [9.008, 9.531, 23.178], [6.796, 1.288, 17.246], [3.602, 3.778, 15.39], [9.011, 0.478, 21.661], [5.856, 7.303, 15.187], [7.258, 7.134, 21.164], [3.952, 6.967, 15.655], [4.207, 6.07, 17.484], [6.668, 1.852, 15.016], [9.16, 10.096, 16.919], [4.372, 5.314, 14.38], [6.627, 5.354, 14.351], [1.818, 4.808, 17.763], [3.576, 0.809, 17.396], [3.574, 8.529, 17.114], [5.522, 9.965, 17.548], [0.713, 7.796, 15.529], [0.197, 3.465, 11.151], [-0.177, 3.524, 17.87], [9.058, 5.963, 19.475], [9.319, 8.724, 15.181], [5.812, 8.74, 12.343], [0.318, 8.87, 17.489], [7.264, 8.902, 14.506], [3.49, 0.356, 15.121], [1.64, 3.114, 15.509], [7.464, 8.937, 17.313]]}, "run_times": ["melt and quench of 2 cells with the learned potential PET-MAD, 64 runs (164 atoms): 2,525 to 8,018 s each on 4 vCPUs (AMD EPYC, Intel Xeon).", "r²SCAN relaxation in VASP, 128 runs (164 atoms): 1,011 to 12,956 s each on 16 vCPUs (AMD EPYC, Intel Xeon).", "HSE06 single point in VASP, 4 runs (164 atoms): 1,352 to 2,880 s each on 16 vCPUs (AMD EPYC)."]}